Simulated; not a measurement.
{"formula": "CdUO2(TeO3)2", "space_group": "C2/m", "property": "electric field gradients and quadrupole couplings", "method": {"name": "r²SCAN+rVV10", "program": "dft", "known_error": "In our tests on 74 crystals, 83 quadrupole couplings of various elements lay typically 10% from the measured ones, and within 25% four times in five, though small ones can be far off."}, "notes": ["The gradients are for atoms at rest. Vzz is the tensor's principal value of largest size. A coupling is the size of eQVzz/h, for the isotope's tabulated quadrupole moment Q (Stone, IAEA, INDC(NDS)-0833, 2021). A site's number counts its element's sites in the structure's order. The gradients are calculated with harder PAW data than usual, which can change the gradients at elements other than U by about a tenth.", "Spin–orbit coupling is left out, which can move the gradients at and beside U and Te. In our tests it moved some heavy elements' by next to nothing, and Bi's in Bi₂Se₃ by over half.", "The remaining notes are on the crystal's structure and ground state.", "Where empty 5f levels set the gap, that in r²SCAN+rVV10 can be far narrower than a hybrid functional's, and we haven't tested it against measurement.", "With spin–orbit coupling a gap in r²SCAN+rVV10 is usually too narrow, so it needn't be nearer the real one than the gap without."], "caution": "Some of these results are doubtful; see the notes after them.", "values": {"sites": {"Cd": {"Vzz_1e21_V_per_m2": 12.9, "asymmetry": 0.96}, "U": {"Vzz_1e21_V_per_m2": 93.2, "asymmetry": 0.41, "Vzz_axis": "towards a neighbouring O"}, "Te": {"Vzz_1e21_V_per_m2": -48.9, "asymmetry": 0.17}, "O1": {"Vzz_1e21_V_per_m2": 10.6, "asymmetry": 0.07, "isotope": "17O", "quadrupole_coupling_size_MHz": 6.55, "highest_NQR_line_MHz": 1.96}, "O2": {"Vzz_1e21_V_per_m2": 0.97, "asymmetry": 0.29, "isotope": "17O", "quadrupole_coupling_size_MHz": 0.599, "highest_NQR_line_MHz": 0.177}, "O3": {"Vzz_1e21_V_per_m2": 8.91, "asymmetry": 0.3, "isotope": "17O", "quadrupole_coupling_size_MHz": 5.52, "highest_NQR_line_MHz": 1.63}}}, "structure": {"cell": {"a": 12.917, "b": 6.014, "c": 5.042, "beta": 110.33}, "sites": [["Cd", "2a", 0, 0, 0], ["U", "2d", 0, 0.5, 0.5], ["Te", "4i", 0.2013, 0, 0.7315], ["O", "4i", 0.1639, 0, 0.3435], ["O", "4i", 0.4141, 0, 0.7151], ["O", "8j", 0.1017, 0.2214, 0.7729]], "relaxed_in": "r²SCAN+rVV10", "starting_structure": "a calculated one from the Alexandria database"}, "ground_state": {"method": "r²SCAN+rVV10", "program": "dft", "energy_above_hull_meV_per_atom": 36, "magnetic_order": "none"}, "notes_on_the_results": {"notes": ["Where the asymmetry is near 1, Vzz's sign and axis say little."]}, "run_times": {"this_property": ["r²SCAN+rVV10 single point with electric field gradients (12 atoms, 243 k-points, 800 eV cutoff): 49 s on 16 vCPUs (Intel Xeon)."]}}